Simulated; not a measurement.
{"formula": "AgSbF6", "space_group": "Ia-3", "property": "point defect", "of": {"defect": "S on F's site"}, "method": {"name": "DD-RSH-CAM supercell at one k-point, with the atoms held where r²SCAN left them after a search in PBEsol, and corrected for its size", "program": "Our DFT code for the hybrid's energies, with VASP 6.6.1 for the search and the defect's orbitals, our DFT code for the band gap and the permittivities, and pydefect 0.10.1 for the correction", "known_error": "Four deep acceptors' levels were 0.4 to 1.2 eV deeper than measured. Those checks against measurement, and any on this hybrid's levels in the notes, took its energies from VASP, and weren't repeated with our DFT code's, which are used here."}, "notes": ["Each charge's spin was chosen at a k-point that splits degenerate levels, and in PBEsol unless another came close there, so a higher one may be the true one. Only the nearest neighbours are listed, so longer bonds may be left out.", "In our tests on seven alkali halides, DD-RSH-CAM's gap was within 0.45 eV of the measured one in five, and 0.8 and 1.3 eV too wide in the two fluorides. So this gap may be too wide, and levels may lie nearer one edge or both than is given.", "The remaining notes are on the crystal's structure and ground state.", "r²SCAN puts Cu's and Ag's filled d levels too high, so such a compound's gap is typically 1 to 2 eV too narrow, and can close.", "With spin–orbit coupling a gap in r²SCAN is usually too narrow, so it needn't be nearer the real one than the gap without."], "caution": "Some of these results are doubtful; see the notes after them.", "structure": {"cell": {"a": 9.72}, "sites": [["Ag", "8a", 0, 0, 0], ["Sb", "8b", 0.25, 0.25, 0.25], ["F", "48e", 0.1039, 0.1361, 0.3118]], "relaxed_in": "r²SCAN", "starting_structure": "a measured one from the Crystallography Open Database"}, "values": {"host_band_gap_eV": 7.34, "stable_charges": [1, 0, -1], "transition_levels": [{"charges": "+1/0", "above_valence_band_eV": 2.59, "below_conduction_band_eV": 4.75}, {"charges": "0/-1", "above_valence_band_eV": 4.59, "below_conduction_band_eV": 2.75}]}, "ground_state": {"method": "r²SCAN", "program": "our DFT code", "energy_above_hull_meV_per_atom": 0, "magnetic_order": "none"}, "notes_on_the_results": {"notes": ["Charges from +1 to −1 were calculated, in a supercell of 64 atoms whose images lie 9.7 Å apart. There, at one mean-value k-point, away from Γ, VASP relaxed ten defect structures with PBEsol, and then, with r²SCAN, the best at each charge that the defect held. A relaxation stops, often at its first step in the second functional, once it is predicted to gain under 4 meV more in the first or 8 meV in the second, and that gain is counted. One that runs out of steps may have up to 50 meV left. The size correction (after Kumagai and Oba) uses a static permittivity taken as 10.2. In our DFT code's perturbation theory with r²SCAN a polar vibration is too near zero in frequency to fix the permittivity, and that vibration is taken as real and very soft.", "VASP then ran DD-RSH-CAM on three of the defect's structures and on the perfect cell, with the atoms held. Those are the states that were stable in r²SCAN or might become so, and the hybrid hasn't tested any other charge. The valence-band top is the perfect cell's highest level, moved by r²SCAN's step from its k-point to the true top, and the gap of 7.3 eV is DD-RSH-CAM's by our DFT code. These values leave out spin–orbit coupling, which narrows the ground state's gap by 0.15 eV. DD-RSH-CAM's share of exact exchange falls from 100% at short range to 41% at long range, which is the inverse of the crystal's electronic permittivity, and is half way between at 0.3 Å. Our DFT code then ran each of VASP's DD-RSH-CAM supercells again, with its own PAW files, starting from VASP's spins, and sought no other spin. The hybrid's energies and forces, the potentials for its size corrections and the perfect cell's levels are all our DFT code's. VASP's runs give only the shapes and heights of the defect's orbitals, which decide whether a state counts, and the atoms' shares of the spin.", "As the Fermi level rises through the gap, the defect's charge goes from +1 to 0, then −1. (+1/0) lies 2.59 eV above the valence-band top and 4.75 eV below the conduction-band bottom. (0/−1) lies 4.59 eV above the valence-band top and 2.75 eV below the conduction-band bottom.", "Counting from the valence-band top, the study from r²SCAN's energies, in HSE06's gap of 3.7 eV, has (+1/0) at 1.11 eV; (0/−1) at 2.26 eV. That puts (+1/0) 2.62 eV and (0/−1) 1.47 eV below HSE06's conduction-band bottom. Not all of that study's levels are settled.", "At a charge of −1, it has 1 Sb at 2.30 Å and 2 Ag at 2.35 to 2.50 Å, where F had 1 Sb at 1.90 Å and 1 Ag at 2.47 Å, and lies 0.7 Å off the site. At a charge of 0, with one unpaired electron and 83% of the atoms' spin on one S, it has 2 Ag at 2.36 to 2.48 Å, 1 Sb at 2.42 Å and 1 F at 2.72 Å, where F had 1 Sb at 1.90 Å, 1 Ag at 2.47 Å and 1 F at 2.91 Å, and lies 0.8 Å off the site. At a charge of +1, with two unpaired electrons and 60% of the atoms' spin on one S, it has 2 Ag at 2.39 to 2.49 Å, 1 Sb at 2.50 Å and 2 F at 2.70 to 2.84 Å, where F had 1 Sb at 1.90 Å, 1 Ag at 2.47 Å and 1 F at 2.90 Å, and lies 0.8 Å off the site.", "At a charge of +1, DD-RSH-CAM leaves a force of 1.6 eV/Å, net of any in the perfect cell, on an atom, so that state might gain up to some tenths of an eV by relaxing.", "At a charge of +1 at least one starting structure didn't settle, or rearranged the whole cell, and is left out.", "The remaining notes are on the crystal's structure and ground state.", "Learned potentials relaxed some other structures of this formula and put them higher, and DFT didn't calculate them, so one may still be lower.", "The ground state's band edges weren't searched for again with spin–orbit coupling, so its gap with that may be too wide."]}, "run_times": {"this_property": ["Our DFT code, r²SCAN DFPT permittivity and Born charges with their ground state (32 atoms, 32 k-points, further k-points of its own for the field's response): 36 s on 16 vCPUs (AMD EPYC).", "Our DFT code, RPA@r²SCAN dielectric matrix at one q-point with its ground state (32 atoms, 1 k-point, 1,915 empty bands, 150 eV screening cutoff): 79 s on 16 vCPUs (Intel Xeon).", "Our DFT code, DD-RSH-CAM single point (32 atoms, 3×3×3 k-mesh): 65 s on 16 vCPUs (Intel Xeon).", "Our DFT code, r²SCAN single point (32 atoms, 5×5×5 k-mesh): 13 s on 16 vCPUs (Intel Xeon).", "Our DFT code, HSE06 single point (32 atoms, 3×3×3 k-mesh): 46 s on 16 vCPUs (Intel Xeon).", "Our DFT code, r²SCAN single point with band energies (32 atoms, 4×4×4 k-mesh, bands at 4 k-points): 21 s on 4 vCPUs (Intel Xeon).", "Our DFT code, r²SCAN DFPT Γ-point phonons, permittivity and Born charges with their ground state (32 atoms, 32 k-points, further k-points of its own for the field's response): 2.2 min on 16 vCPUs (AMD EPYC).", "pydefect, finite-size charge corrections, 13 runs: 2 to 4 s each on 4 vCPUs, summing to 32 s.", "Our DFT code, DD-RSH-CAM single point of a supercell, 4 runs (64 atoms, 1 k-point): from 4.1 min to 25 min (spin-polarised) on 4 vCPUs (Intel Xeon), summing to 41 min.", "Its runs, timed or not, include those on the perfect crystal, and the semilocal search for the defect's structures."]}}